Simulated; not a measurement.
{"formula": "RbNpGeO5", "space_group": "C2/c", "property": "relaxed structure and formation energy", "method": {"name": "r²SCAN", "program": "dft", "known_error": "On compounds of Pa to Cm in our tests, with or without rVV10, it missed over 50 measured formation enthalpies by 0.07 to 0.08 eV per atom and 147 volumes by 2.2% on average."}, "notes": ["A learned potential took the relaxation's first steps, and DFT finished it. No distortion of lower symmetry was looked for, except any that an order of spins or orbitals brings, so the crystal may be unstable against one.", "The values with spin–orbit coupling rest on a further run, with no atom moved and the spins started along c. All the others leave it out. With Pa to Cm we haven't tested the coupling's effect on the formation energy against measurement, and it can differ much between functionals and between programs.", "The hull is built from a list of measured and predicted phases of these elements, in the same method. Most of those were relaxed by a learned potential and then loosely by DFT, which in a few left the potential's cell as it was.", "In our tests the cohesive energies of Th to Cm missed by up to 1 eV per atom.", "A label such as O1 counts that element's sites, in the structure's order.", "The formation energy is relative to bcc Rb, α-Np, diamond Ge and O₂ molecules.", "Our list of phases has no other structure of this formula, so none was compared.", "A partly filled 5f shell has several states in r²SCAN, and a calculation can end in one that is up to 0.1 eV per atom above the lowest, with another gap and another ranking of the magnetic orders.", "The moments on neptunium are the spins alone, without the orbital moment, which opposes the spin and is usually as large or larger. The real moments on neptunium, and their order, may be quite different, or they may vanish.", "Neptunium has no stable isotope, so this crystal is radioactive.", "Its gap is called direct or indirect in the zone of the magnetic cell, which is twice as large as the crystal's primitive cell and folds its bands. r²SCAN puts the filled 5f levels of neptunium too high and the empty ones too low, so the real gap may be much wider than r²SCAN's, as it was by 1.5 to 2 eV in our tests of three dioxides.", "With spin–orbit coupling a gap in r²SCAN is usually too narrow, so it needn't be nearer the real one than the gap without.", "r²SCAN can choose the wrong magnetic order, or give one to a crystal that really has none."], "caution": "Some of these results are doubtful; see the notes after them.", "values": {"formation_energy_eV_per_atom": -2.513, "energy_above_hull_meV_per_atom": 65, "cohesive_energy_eV_per_atom": 5.41, "band_gap_eV": 1.11, "gap_is_direct": false, "least_direct_gap_eV": 1.15, "density_g_per_cm3": 6.05, "volume_Å3_per_atom": 16.3, "magnetic_order": "antiferromagnetic", "kind_of_order_is_decided_in_this_method": true, "net_moment_μB_per_formula_unit": 0.0, "formation_energy_with_spin_orbit_eV_per_atom": -2.532, "band_gap_with_spin_orbit_eV": 0.79, "dimensions_of_bonding": 3, "is_polar": false, "nearest_neighbours_Å": {"Ge–O": 1.77, "Np–O": 2.07, "Rb–O": 2.71}, "neighbours": {"Rb": "7 O at 2.71 to 2.98 Å", "Np": "6 O (2 at 2.07 and 4 at 2.19 Å) [NpO₆ octahedron, angles 83 to 97°]", "Ge": "4 O at 1.77 Å [GeO₄ tetrahedron]", "O1": "2 Np at 2.07 Å (147° apart) and 1 Rb at 2.71 Å", "O2": "1 Ge at 1.77 Å, 1 Np at 2.19 Å and 2 Rb at 2.83 and 2.98 Å", "O3": "1 Ge at 1.77 Å, 1 Np at 2.19 Å and 1 Rb at 2.81 Å"}, "shortest_distances_of_other_pairs_Å": {"Rb–Ge": 3.5, "Np–Ge": 3.63, "Rb–Np": 3.74, "Np–Np": 3.96}, "lowest_mixture_of_other_formulas": [{"formula": "Rb2Ge4O9", "space_group": "P-3c1", "share_of_atoms": 0.469, "formation_energy_eV_per_atom": -1.915, "structure_is_from": "the Materials Project"}, {"formula": "Rb2Np2O7", "space_group": "Imma", "share_of_atoms": 0.344, "formation_energy_eV_per_atom": -2.879, "structure_is_by_analogy": true}, {"formula": "NpO2", "space_group": "Fm-3m", "share_of_atoms": 0.188, "formation_energy_eV_per_atom": -3.689, "structure_is_from": "the Materials Project"}], "energy_above_that_mixture_meV_per_atom": 65}, "structure": {"cell": {"a": 7.384, "b": 9.846, "c": 7.928, "beta": 115.21}, "sites": [["Rb", "4e", 0, 0.3354, 0.25], ["Np", "4a", 0, 0, 0], ["Ge", "4e", 0, 0.6908, 0.25], ["O", "4e", 0, 0.0596, 0.25], ["O", "8f", 0.0825, 0.2051, 0.6149], ["O", "8f", 0.1964, 0.4176, 0.8937]], "relaxed_in": "r²SCAN", "before_relaxation": {"source": "a calculated one from the Alexandria database", "space_group": "C2/c", "cell": {"a": 7.5, "b": 9.882, "c": 8.044, "beta": 115.58}, "sites": [["Rb", "4e", 0, 0.3326, 0.25], ["Np", "4a", 0, 0, 0], ["Ge", "4e", 0, 0.6897, 0.25], ["O", "4e", 0, 0.0542, 0.25], ["O", "8f", 0.0795, 0.2044, 0.6134], ["O", "8f", 0.1974, 0.4204, 0.8902]]}}, "notes_on_the_results": {"notes": ["Through its 6 O, Np shares corners with 2 Np (Np–O–Np 147°) and 4 Ge. Through its 4 O, Ge shares corners with 4 Np. That count leaves out Rb.", "Its band edges weren't searched for again with spin–orbit coupling, so its gap with that may be too wide."]}, "run_times": {"relaxation_and_ground_state": ["The learned potential PET-OMat, first guess at the structure, which DFT may not use (16 atoms): 8 s on 4 vCPUs (AMD EPYC).", "r²SCAN single point, 2 runs (16 atoms): 8 s (84 k-points, light settings) and 34 s (36 k-points, spin-polarised) on 4 vCPUs (AMD EPYC).", "r²SCAN single point, 22 runs (spin-polarised): from 11 s (16 atoms, 84 k-points, light settings) to 2.4 min (32 atoms, 48 k-points, light settings) on 16 vCPUs, summing to 19 min.", "r²SCAN relaxation (16 atoms, 84 k-points, spin-polarised, 8 steps): 1.8 min on 16 vCPUs (AMD EPYC).", "r²SCAN single point with band energies, 3 runs (32 atoms, spin-polarised): from 41 s (18 k-points, bands at 11 k-points) to 2.6 min (90 k-points, bands at 110 k-points) on 16 vCPUs (AMD EPYC), summing to 5.4 min.", "r²SCAN+SOC single point with band energies (32 atoms, 18 k-points, bands at 11 k-points): 7.6 min on 16 vCPUs (Intel Xeon).", "Together these used 9.1 vCPU-hours."]}}